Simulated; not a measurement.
{"formula": "V2CAs", "space_group": "P6_3/mmc", "property": "relaxed structure and ground state", "method": {"name": "rVV10", "program": "VASP 6.6.1", "in_general": "The crystal is relaxed with density functional theory in VASP, a plane-wave PAW code, using rVV10, a nonlocal van der Waals functional, with spin. DFT starts from a learned potential's guess (PET-MAD or PET-OMat) where that lies near the starting structure, and from the starting structure too where the guess goes far. A few collinear magnetic orders are tried wherever a moment survives, and the relaxation keeps the starting symmetry unless such an order lowers it. All this is at 0 K, for perfectly ordered crystals, without zero-point energy, spin–orbit coupling or a Hubbard U. VASP gives the energies, forces and stresses, and our own optimiser moves the atoms and the cell, with the stress corrected for the finite cutoff."}, "structure": {"cell": {"a": 3.137, "c": 11.447}, "sites": [["V", "4f", "1/3", "2/3", 0.5906], ["C", "2a", 0, 0, 0], ["As", "2c", "1/3", "2/3", 0.25]], "relaxed_in": "rVV10", "starting_structure": "a calculated one from the Materials Project", "before_relaxation": {"space_group": "P6_3/mmc", "cell": {"a": 3.114, "c": 11.252}, "sites": [["V", "4f", "1/3", "2/3", 0.5919], ["C", "2a", 0, 0, 0], ["As", "2c", "1/3", "2/3", 0.25]]}}, "values": {"volume_Å3_per_atom": 12.19, "density_g_per_cm3": 6.43, "formation_energy_eV_per_atom": -0.439, "band_gap_eV": 0.0, "magnetic_order": "none"}, "notes_on_the_results": {"notes": ["Relaxed V₂CAs: space group P6_3/mmc, 8 atoms in the primitive cell, 12.19 Å³ per atom, 6.43 g/cm³", "Neighbours: V has 3 C at 2.09 Å, 3 As at 2.57 Å and 9 V (3 at 2.75 and 6 at 3.14 Å) [VC₃As₃ octahedron, angles 75 to 97°]. C has 6 V at 2.09 Å. As has 6 V at 2.57 Å.", "Formation energy: −0.439 eV per atom, from bcc V (space group Im-3m), graphite (space group P6_3/mmc) and grey As (space group R-3m).", "Magnetism: no moments. No lower state came from starting with parallel or opposed spins.", "Band gap (rVV10): none, so it is a metal. The density of states at the Fermi level, averaged over about 0.1 eV, is 0.72 per eV per atom."]}, "run_times": {"this_calculation": ["VASP, rVV10 single point, 9 runs (8 atoms): from 43 s (72 k-points, spin-polarised, light settings) to 70 s (676 k-points) on 16 vCPUs, summing to 8.5 min.", "VASP, rVV10 single point, 2 runs (16 atoms, 150 k-points, spin-polarised, light settings): 3.6 to 4.1 min each on 32 vCPUs (AMD EPYC).", "The learned potential PET-OMat, finite-difference Hessian to precondition DFT's relaxation (8 atoms): 11 s on 4 vCPUs (Intel Xeon).", "VASP, rVV10 relaxation (8 atoms, 300 k-points, 3 steps): 1.9 min on 16 vCPUs (Intel Xeon).", "VASP, rVV10 single point with band energies (8 atoms, 588 k-points, bands at 123 k-points): 99 s on 16 vCPUs (AMD EPYC).", "Together these used 7.3 vCPU-hours."]}}